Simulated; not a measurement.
{"formula": "Zr2TiGa2", "space_group": "Immm", "property": "altermagnetism and spin splitting", "method": {"name": "r²SCAN", "program": "dft", "known_error": "Its classing of a given order agreed with a second analysis for all 137 antiferromagnets in our tests, so it is as sure as the calculated order and structure."}, "caution": "The crystal's structure or ground state is in some doubt; see the notes after the results.", "structure": {"cell": {"a": 3.896, "b": 5.849, "c": 8.367}, "sites": [["Zr", "4i", 0, 0, 0.2892], ["Ti", "2b", 0, 0.5, 0.5], ["Ga", "4g", 0, 0.2887, 0]], "relaxed_in": "r²SCAN", "starting_structure": "a calculated one from the Alexandria database"}, "values": {"is_altermagnet": false, "largest_spin_moment_within_a_sphere_μB": 0.63}, "ground_state": {"method": "r²SCAN", "program": "dft", "energy_above_hull_meV_per_atom": 68, "magnetic_order": "antiferromagnetic", "kind_of_order_is_decided_in_this_method": false}, "notes_on_the_results": {"notes": ["In the calculated order, spins are parallel out to 3.90 Å, and opposed in all of the Ti–Ti pairs at 5.46 Å and in none at 5.85 Å. The real crystal's pattern can be another.", "It isn't an altermagnet, since a translation takes one spin's atoms to the other's, which makes the two spins' bands the same at every k-point. None of the orders that were searched is one.", "The remaining notes are on the crystal's structure and ground state.", "Another structure of this formula, one from Alexandria in space group P4/mbm, lies 64 meV per atom below the crystal.", "The magnetic order is undecided, since the lowest states are too close to rank with confidence. Only some starts reach its moments, and DFT often gives such a metal moments that the real one lacks, so this one's may not be real."]}}